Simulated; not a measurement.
{"formula": "Sc6PuO12", "space_group": "R-3", "property": "magnetic ground state among collinear orders", "method": {"name": "r²SCAN", "program": "dft", "known_error": "On compounds of Ce, Yb and the actinides in our tests, it told rightly whether a magnet has a net moment or is an antiferromagnet in 29 of 41, and gave moments to 30 of 43 that have no magnetic order."}, "notes": ["The moments are spins alone, and a site's is that within a sphere whose radius is about 0.4 of its atom's shortest bond.", "A label such as O1 counts that element's sites, in the structure's order.", "The values with spin–orbit coupling rest on a further run, with no atom moved and the spins started along c. All the others leave it out. A small change in an actinide's spin doesn't show that the coupling matters little.", "A partly filled 5f shell has several states in r²SCAN, and a calculation can end in one that is up to 0.1 eV per atom above the lowest, with another gap and another ranking of the magnetic orders.", "The moments on plutonium are the spins alone, without the orbital moment, which opposes the spin and is usually as large or larger. The real moments on plutonium, and their order, may be quite different, or they may vanish.", "r²SCAN puts the filled 5f levels of plutonium too high and the empty ones too low, so the real gap may be much wider than r²SCAN's, as it was by 1.5 to 2 eV in our tests of three dioxides."], "caution": "Some of these results are doubtful; see the notes after them.", "values": {"magnetic_order": "ferromagnetic", "kind_of_order_is_decided_in_this_method": false, "net_moment_μB_per_formula_unit": 2.0, "magnetisation_T": 0.1, "site_moments_μB": {"Pu": 2.01, "O1": [-0.05, -0.09]}, "with_spin_orbit": {"sizes_of_spin_moments_μB": {"Pu": 1.83}, "net_spin_moment_μB_per_formula_unit": 1.87}, "without_it_on_the_same_k_points": {"sizes_of_spin_moments_μB": {"Pu": 2.01}, "net_spin_moment_μB_per_formula_unit": 2.0}, "list_of_orders_from_another_structure_or_filling": [{"order": "parallel spins", "energy_meV_per_magnetic_atom": 0}, {"order": "spins opposed in none of the Pu–Pu pairs at 6.13 Å and half at 6.18 Å", "energy_meV_per_magnetic_atom": 0.1}, {"order": "spins opposed in all of the Pu–Pu pairs at 6.13 Å and none at 6.18 Å", "energy_meV_per_magnetic_atom": 0.5}, {"order": "spins opposed in all of the Pu–Pu pairs at 6.13 Å and all at 6.18 Å", "energy_meV_per_magnetic_atom": 0.6}]}, "structure": {"cell": {"a": 9.394, "c": 8.795}, "sites": [["Sc", "18f", 0.0294, 0.246, 0.6367], ["Pu", "3a", 0, 0, 0], ["O", "18f", 0.023, 0.1967, 0.8787], ["O", "18f", 0.0234, 0.2143, 0.3929]], "relaxed_in": "r²SCAN", "starting_structure": "a calculated one from the Alexandria database"}, "ground_state": {"method": "r²SCAN", "program": "dft", "energy_above_hull_meV_per_atom": 17}, "notes_on_the_results": {"notes": ["By their coarse meshes of k-points, the list's energies can be several meV off.", "The runs in the list of orders had another structure, spin state or filling of the orbitals than the ground state, so their energies don't measure the coupling of its spins.", "The lowest orders that were compared lie within 1 meV per magnetic atom of each other, so in this method the crystal would order only below about 10 K, if at all, unless other pairs of spins couple more strongly.", "The magnetic order is undecided, since the lowest states are too close to rank with confidence. One of them has opposed spins and no net moment, and the values are for another.", "This is the lowest state found from 12 collinear starts. The list's distances and energies, per Pu, are from rougher runs with fewer k-points, on one structure close to the final one. With the two compared states relaxed and with the full k-points, the best other state lies 0.1 meV per Pu higher. In the rougher runs, an opposed order at +0.6 meV per Pu has a gap in r²SCAN that is 0.07 eV wider than parallel spins'.", "Parallel spins gain 250 meV per Pu on leaving the crystal's symmetry, under which the electrons share a degenerate level's orbitals equally. That comes from filling some of those orbitals rather than others, together with the distortion, and mostly from the filling if the atoms hardly move.", "Spin–orbit coupling, which the search of orders leaves out, splits an f shell's levels by itself, so the real crystal may gain nothing by distorting.", "A distortion to a lower symmetry strains the crystal by up to 0.6% and shifts atoms by up to 0.03 Å, which is averaged out in the structure that is given. Before that averaging, Pu has 6 O (2 at 2.02, 2 at 2.06 and 2 at 2.07 Å)."]}}